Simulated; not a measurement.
{"formula": "MgTaRhIr", "space_group": "I-4m2", "property": "orbital make-up of the electronic states", "method": {"name": "r²SCAN, with Löwdin's projections of the states", "program": "our DFT code", "known_error": "In our tests on 61 crystals, our DFT code and VASP agreed within 0.05 eV on a centre and 1 point on a share nine times in ten, but another choice of orbitals often changes a share by 10 to 60% of itself, and typically moves a centre by 0.1 eV, or by 0.3 for an early metal's d and 0.7 for a metal's p."}, "notes": ["Our DFT code projects the states on free atoms' orbitals, made orthogonal by Löwdin's method, and our own script averages over energy, so counts and shares are approximate.", "A shell's centre is the mean energy of the middle 80% of its filled states, over all its element's atoms, and its marks are the means around their 10% and 90% points. Its count includes its share of the bonds, so a formally empty shell has one too.", "Energies are from the Fermi level, and states are counted down to −12 eV, or −17 for Ta 5d. A shell may have gaps between its marks, so its centre is a mean and needn't be a level. Weight in a distant band can pull a mark far out, and the centre too.", "Densities of states are of both spins, and are converged to about 5%, except beside narrow peaks and in dips. Those at the Fermi level are averaged over about 0.1 eV, so beside a steep edge they take in its tail.", "The rest of the states lies in shells that aren't named, such as most elements' outer s, or in no orbital, as between the atoms. Most metals' empty p shells aren't projected on, so their neighbours' counts and shares take in part of that weight.", "These states are calculated without spin–orbit coupling, which would split Ir 5d and Ta 5d."], "structure": {"cell": {"a": 4.239, "c": 6.81}, "sites": [["Mg", "2a", 0, 0, 0], ["Ta", "2b", 0, 0, 0.5], ["Rh", "2c", 0, 0.5, 0.25], ["Ir", "2d", 0, 0.5, 0.75]], "relaxed_in": "r²SCAN", "starting_structure": "a calculated one from the Open Quantum Materials Database"}, "values": {"filled_shells": {"Ta 5d": {"electrons_per_atom": 3.9, "centre_eV": -3.67, "lower_mark_eV": -5.6, "upper_mark_eV": -1.1}, "Rh 4d": {"electrons_per_atom": 8.4, "centre_eV": -3.35, "lower_mark_eV": -5.2, "upper_mark_eV": -1.7}, "Ir 5d": {"electrons_per_atom": 8.1, "centre_eV": -3.63, "lower_mark_eV": -5.3, "upper_mark_eV": -1.8}}, "states_at_the_fermi_level_per_eV_per_atom": 0.26, "mean_states_per_eV_per_atom_in_ranges_from_the_fermi_level": {"−1.5 to 0 eV": 0.35, "−0.3 to 0 eV": 0.25, "0 to 0.3 eV": 0.33, "0 to 1.5 eV": 0.65}, "shares_at_the_fermi_level_percent": {"Ta 5d": 36, "Rh 4d": 26, "Ir 5d": 18, "the rest": 21}, "states_at_the_fermi_level_per_eV_per_atom_of_its_element": {"Ta 5d": 0.38, "Rh 4d": 0.27, "Ir 5d": 0.19}}, "ground_state": {"method": "r²SCAN", "program": "our DFT code", "energy_above_hull_meV_per_atom": 3, "magnetic_order": "none"}, "notes_on_the_results": {"notes": ["Within 1.5 eV of the Fermi level the density of states, per eV and atom and averaged over about 0.1 eV, is highest (1.26) at +0.85 eV. It stays above half of that from +0.38 to +1.03 eV. Within 1.5 eV of the Fermi level it is lowest (0.24) at −0.25 eV."]}, "run_times": {"this_property": ["Our DFT code, r²SCAN single point with density of states (4 atoms, 10×10×10 k-mesh, 19×19×19 k-mesh for the density of states): 37 s on 4 vCPUs (AMD EPYC)."]}}